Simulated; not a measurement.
{"formula": "ScRu6Ga5", "space_group": "Immm", "property": "magnetic moments under pressure", "method": {"name": "r²SCAN, from cells of slightly less and more volume with the shape and atoms relaxed, at 0 K", "program": "dft", "known_error": "In our tests of r²SCAN on three strongly magnetic metals, the net moment's fall with pressure was within 12% of the measured one in two of them, but three times too small in YFe₂, and in 29 crystals whose d ln m/d ln V was 1 or more, another meta-GGA found no magnetic order in half, and typically differed by a factor of two in the rest."}, "caution": "The crystal's structure or ground state is in some doubt; see the notes after the results.", "values": {"log_moment_slope_with_log_volume": 4.0, "hydrostatic_bulk_modulus_GPa": 206}, "structure": {"cell": {"a": 4.301, "b": 6.064, "c": 12.837}, "sites": [["Sc", "2a", 0, 0, 0], ["Ru", "4h", 0, 0.2322, 0.5], ["Ru", "8l", 0, 0.2606, 0.1736], ["Ga", "2d", 0.5, 0, 0.5], ["Ga", "4i", 0, 0, 0.3311], ["Ga", "4j", 0.5, 0, 0.1571]], "relaxed_in": "r²SCAN", "starting_structure": "a guess, made by putting other elements into another crystal's structure, and relaxing or resizing it with learned potentials"}, "ground_state": {"method": "r²SCAN", "program": "dft", "energy_above_hull_meV_per_atom": 0, "magnetic_order": "ferromagnetic", "kind_of_order_is_decided_in_this_method": false}, "notes_on_the_results": {"notes": ["With 2% less and more volume (steps of 0.02 in ln V), and the shape and atoms relaxed, in the same magnetic order, the pressure changes by +4.30 and −3.92 GPa, which is a bulk modulus of 206 GPa. Each 1% of volume changes a by 0.35%, b by 0.33% and c by 0.33%.", "The integral of the spin density's size, which is 0.17 μB per atom, changes by −8.80% when squeezed and by +7.21% when stretched, so d ln m/d ln V is 4.00. The net moment changes by −0.145 and +0.114 μB per formula unit.", "The remaining notes are on the crystal's structure and ground state.", "Learned potentials relaxed some other structures of this formula and put them higher, and DFT didn't calculate them, so one may still be lower.", "The magnetic order is undecided, since the lowest states are too close to rank with confidence. DFT often gives a metal weak moments that the real one lacks, so this one's may not be real.", "The ground state leaves out spin–orbit coupling, which is strong on Ru, and can change or remove the moments, and with them the order and any gap."]}, "run_times": {"this_property": ["r²SCAN relaxation in a fixed cell, 6 runs (12 atoms, 540 k-points, spin-polarised): from 53 s (1 step) to 1.7 min (3 steps) on 16 vCPUs (Intel Xeon), summing to 7.3 min."]}}